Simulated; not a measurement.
{"formula": "Mg2SnGeP4", "space_group": "I-4", "property": "point defect", "of": {"defect": "Sn on Ge's site"}, "method": {"name": "r²SCAN supercell at one k-point, searched from several starting structures in PBEsol, corrected for its size, and set against HSE06's band edges", "program": "VASP 6.6.1, with our DFT code for the band edges and the permittivity, and pydefect 0.10.1 for the correction", "known_error": "This sort of defect wasn't checked systematically, but donors' levels deeper than 0.1 eV were 0.4 eV from measured ones on average, and anion vacancies' 0.6 eV; formation energies were 0.5 eV off for Schottky and Frenkel pairs, nearly all in halides, and a like calculation of neutral oxygen vacancies was 0.8 eV off."}, "notes": ["Charges from +2 to −2 were calculated, in a supercell of 48 atoms whose images lie 10.8 Å apart. There, at one mean-value k-point, away from Γ, VASP relaxed 16 defect structures with PBEsol, and then, with r²SCAN, the best at each charge that the defect held. A relaxation stops, often at its first step in the second functional, once it is predicted to gain under 4 meV more in the first or 8 meV in the second, and that gain is counted. One that runs out of steps may have up to 50 meV left. The size correction (after Kumagai and Oba) uses a static permittivity of 10.5 to 11.1 by axis.", "An electron that might trap itself beside it wasn't sought. Only the nearest neighbours are listed, so longer bonds may be left out.", "The remaining notes are on the crystal's structure and ground state.", "The gap in r²SCAN is typically 20 to 30% too narrow, by our tests."], "caution": "Some of these results are doubtful; see the notes after them.", "values": {"host_band_gap_eV": 2.27, "stable_charges": [0], "transition_levels": [], "formation_energy_with_fermi_level_at_valence_band_top_eV": {"0": 0.03}, "formation_energy_with_fermi_level_in_mid_gap_eV": 0.03, "growth_for_these_energies": {"favours_the_defect": "most", "chemical_potentials_from_elements_at_0_K_eV": {"Sn": -0.04, "Ge": 0.0}, "in_equilibrium_with": ["the phases into which the crystal would decompose, in its place", "elemental Ge", "solid Mg₃P₂ from the Materials Project", "solid MgP₄ from the Materials Project", "solid MgSnP₂ from the Materials Project"]}}, "structure": {"cell": {"a": 5.827, "c": 11.085}, "sites": [["Mg", "2a", 0, 0, 0], ["Mg", "2c", 0, 0.5, 0.25], ["Sn", "2b", 0, 0, 0.5], ["Ge", "2d", 0, 0.5, 0.75], ["P", "8g", 0.2329, 0.2652, 0.6309]], "relaxed_in": "r²SCAN", "starting_structure": "a calculated one from the Open Quantum Materials Database"}, "ground_state": {"method": "r²SCAN", "program": "our DFT code", "energy_above_hull_meV_per_atom": 7, "magnetic_order": "none"}, "notes_on_the_results": {"notes": ["Aligned by the mean electrostatic potential, HSE06's valence-band top lies 0.28 eV below r²SCAN's, and its conduction-band bottom 0.11 eV above r²SCAN's, whose gap is 1.89 eV with the supercell's settings. These values leave out spin–orbit coupling, which hardly changes the ground state's gap. Unless it is said below, a deep level stays put while those edges move, so its depth changes by that edge's shift.", "The defect is neutral at every Fermi level, with no level in the gap.", "At a charge of 0, it has 4 P at 2.50 Å, where Ge had 4 P at 2.34 Å.", "These energies put the crystal 7 meV per atom above its competing phases of other formulas, which is within the functional's error, so it is taken as level with them, which narrows the chemical potentials' range or fixes them.", "With the Fermi level at the valence-band top, the formation energy is 1.17 eV at a charge of +2, 1.61 eV at +1 and 5.64 eV at −2. By these runs those charges are never stable, and in a larger cell the defect may not keep them."]}, "run_times": {"this_property": ["Our DFT code, r²SCAN single point (8 atoms, 4×4×4 k-mesh): 5 s on 4 vCPUs (Intel Xeon 6975P-C).", "Our DFT code, HSE06 single point with band energies (8 atoms, 4×4×4 k-mesh, bands at 2 k-points): 51 s on 16 vCPUs (AMD EPYC).", "Our DFT code, r²SCAN single point with band energies (8 atoms, 5×5×5 k-mesh, bands at 4 k-points): 8 s on 4 vCPUs (AMD EPYC).", "Our DFT code, r²SCAN DFPT Γ-point phonons, permittivity and Born charges with their ground state (8 atoms, 75 k-points, 7×7×7 k-mesh for the density and further k-points of its own for the field's response): 69 s on 4 vCPUs (AMD EPYC 9R45).", "pydefect, finite-size charge corrections, 17 runs: 2 to 4 s each on 4 vCPUs, summing to 36 s.", "Its runs, timed or not, include those on the perfect crystal, and any on an element, but not those behind its hull of competing phases."]}}